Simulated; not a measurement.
{"formula": "V6PtSb", "space_group": "Pm-3", "property": "relaxed structure and formation energy", "method": {"name": "r²SCAN", "program": "dft", "known_error": "On magnetic metals in our tests, it missed measured formation enthalpies by 0.08 eV per atom and volumes by 2% on average. Its competing phases and elements may have used any of our builds. Put on one zero, their energies agreed within 0.13 meV per atom in nine of ten, but about one magnetic run in fifty ended in another state."}, "notes": ["A learned potential took the relaxation's first steps, and DFT finished it. No distortion of lower symmetry was looked for, except any that an order of spins or orbitals brings, so the crystal may be unstable against one.", "The values with spin–orbit coupling rest on a further run, with no atom moved and the spins started along c. All the others leave it out.", "The hull is built from a list of measured and predicted phases of these elements, in the same method. Most of those were relaxed by a learned potential and then loosely by DFT, which in a few left the potential's cell as it was.", "In our tests the cohesive energies of 22 transition metals missed by 0.4 eV per atom on average, and a compound carries its elements' errors in proportion.", "The states at the Fermi level are averaged over about 0.1 eV.", "The formation energy is relative to bcc V, fcc Pt and rhombohedral Sb.", "Our list of phases has no other structure of this formula, so none was compared.", "r²SCAN can give a metal moments that are too large, or that the real one lacks, and can choose the wrong order."], "caution": "Some of these results are doubtful; see the notes after them.", "values": {"formation_energy_eV_per_atom": -0.322, "energy_above_hull_meV_per_atom": 63, "cohesive_energy_eV_per_atom": 4.85, "band_gap_eV": 0.0, "states_at_fermi_level_per_eV_per_atom": 0.98, "unenhanced_sommerfeld_coefficient_mJ_per_K2_per_mol_of_atoms": 2.31, "density_g_per_cm3": 8.98, "volume_Å3_per_atom": 14.39, "magnetic_order": "antiferromagnetic", "kind_of_order_is_decided_in_this_method": true, "net_moment_μB_per_formula_unit": 0.0, "formation_energy_with_spin_orbit_eV_per_atom": -0.327, "band_gap_with_spin_orbit_eV": 0.0, "states_at_fermi_level_with_spin_orbit_per_eV_per_atom": 1.03, "dimensions_of_bonding": 3, "is_polar": false, "nearest_neighbours_Å": {"V–V": 2.37, "V–Pt": 2.71, "V–Sb": 2.73}, "neighbours": {"V": "10 V (1 at 2.37, 1 at 2.49 and 8 at 2.98 Å), 2 Pt at 2.71 Å and 2 Sb at 2.73 Å", "Pt": "12 V at 2.71 Å [distorted icosahedron]", "Sb": "12 V at 2.73 Å [icosahedron]"}, "lowest_mixture_of_other_formulas": [{"formula": "V3Pt", "space_group": "Pm-3n", "share_of_atoms": 0.5, "formation_energy_eV_per_atom": -0.492, "structure_is_from": "the Materials Project"}, {"formula": "V3Sb", "space_group": "Pm-3n", "share_of_atoms": 0.5, "formation_energy_eV_per_atom": -0.278, "structure_is_from": "the Materials Project"}], "energy_above_that_mixture_meV_per_atom": 63}, "structure": {"cell": {"a": 4.865}, "sites": [["V", "6f", 0.2436, 0, 0.5], ["Pt", "1a", 0, 0, 0], ["Sb", "1b", 0.5, 0.5, 0.5]], "relaxed_in": "r²SCAN", "before_relaxation": {"source": "a calculated one from the Open Quantum Materials Database", "space_group": "Pm-3", "cell": {"a": 4.859}, "sites": [["V", "6f", 0.2402, 0, 0.5], ["Pt", "1a", 0, 0, 0], ["Sb", "1b", 0.5, 0.5, 0.5]]}}, "notes_on_the_results": {"notes": ["In its magnetic order, a distortion strains the crystal by up to 0.4% and shifts atoms by up to 0.01 Å, which is averaged out in the structure that is given."]}, "run_times": {"relaxation_and_ground_state": ["The learned potential PET-OMat, first guess at the structure, which DFT may not use (8 atoms): 11 s on 4 vCPUs (AMD EPYC).", "r²SCAN single point, 13 runs (8 atoms): from 8 s (250 k-points, light settings) to 52 s (250 k-points, spin-polarised, light settings) on 4 vCPUs (AMD EPYC), summing to 5.4 min.", "r²SCAN single point, 5 runs (16 atoms, spin-polarised): from 13 s (5×5×5 k-mesh, light settings) to 57 s (432 k-points) on 16 vCPUs (AMD EPYC), summing to 2.2 min.", "r²SCAN relaxation, 3 runs (spin-polarised): from 9 s (8 atoms, 432 k-points, 4 steps) to 64 s (16 atoms, 160 k-points, 5 steps) on 16 vCPUs (AMD EPYC), summing to 83 s.", "r²SCAN single point with band energies (16 atoms, 432 k-points, bands at 171 k-points, spin-polarised): 1.8 min on 16 vCPUs (AMD EPYC).", "r²SCAN single point with density of states (16 atoms, 90 k-points, 720-point k-mesh for the density of states, spin-polarised): 41 s on 16 vCPUs (AMD EPYC).", "r²SCAN+SOC single point with density of states (16 atoms, 90 k-points, 720-point k-mesh for the density of states): 2.8 min on 16 vCPUs (AMD EPYC).", "Together these used 2.7 vCPU-hours."]}}